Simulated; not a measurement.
{"formula": "Sc6NbIn5", "space_group": "Cmmm", "property": "optical response and colour of a metal", "method": {"name": "r²SCAN", "program": "dft", "known_error": "In our tests on 21 metals, its reflectance near 633 nm missed the measured one by 4 percentage points in the median, but by 19 to 28 in copper, TiN and AuAl₂, and in an earlier test by 38 in VN."}, "notes": ["The spectrum is that of independent particles, without local fields or spin–orbit coupling. The free electrons' damping isn't calculated, but taken as 0.1 eV. The transitions between bands are smeared by 0.1 eV, and their lifetimes, which would smooth peaks and dips, are left out.", "A reflectance is a flat surface's at normal incidence, and the colour is that of its mirror reflection in daylight. They and ε are means over polarisations. The film is free-standing and has that mean ε, and the sunlight is AM1.5G. The sphere is far smaller than the wavelength, and a value for a range is a mean over photon energy.", "The lowest plasmon is taken as the first energy at which ε₁ rises through zero with an ε₂ under 2, or under 5 if that zero is sharp. The strongest peak of energy loss can lie far higher. Over 8 eV ε₁ often grazes zero, so the plasmon can be many eV wide, and another zero could have counted. Its energy hasn't been tested against measurement."], "values": {"unscreened_plasma_energy_of_free_electrons_eV": 2.34, "least_unscreened_plasma_energy_over_polarisations_eV": 2.14, "polarisation_of_plasmon_and_onset": "along a", "lowest_plasmon_eV": 13.23, "interband_onset_eV": null, "reflectance_percent": {"450 nm": 50, "550 nm": 52, "633 nm": 54, "650 nm": 55}, "permittivity_at_633_nm": {"ε1": 1.1, "ε2": 22}, "interband_ε2": {"0.5 eV": 57, "0.75 eV": 33, "1 eV": 25, "1.25 eV": 25, "1.5 eV": 29, "2 eV": 21, "3 eV": 15, "5 eV": 7.8}, "colour_CIELAB": {"L*": 78, "a*": 1, "b*": 2, "C*": 2}, "sunlight_absorbed_by_an_opaque_piece_percent": 46, "daylight_through_a_10_nm_film_percent": 23, "width_of_hyperbolic_range_eV": 0.0, "absorption_of_a_small_sphere_in_water_um2_per_um3": {"400 to 700 nm": 14, "700 to 1350 nm": 4.6}, "mean_interband_ε2_from_800_to_2500_nm": 30}, "structure": {"cell": {"a": 5.002, "b": 15.022, "c": 7.014}, "sites": [["Sc", "4k", 0, 0, 0.247], ["Sc", "8n", 0, 0.3359, 0.2387], ["Nb", "2b", 0.5, 0, 0], ["In", "2c", 0.5, 0, 0.5], ["In", "4i", 0, 0.1559, 0], ["In", "4j", 0, 0.1701, 0.5]], "relaxed_in": "r²SCAN", "starting_structure": "a calculated one from the Alexandria database"}, "ground_state": {"method": "r²SCAN", "program": "dft", "energy_above_hull_meV_per_atom": 29, "magnetic_order": "none"}, "notes_on_the_results": {"notes": ["The free electrons' plasma energy is 2.34 eV (2.6 along a, 2.1 along b and 2.2 along c). The plasmon is given for light polarised along a, where the crystal conducts best. That polarisation's ε₁ first rises through zero at 0.83 eV, but with an ε₂ of 26 that is too damped to count as a plasmon. The lowest zero that is sharp, or has little loss, is the plasmon at 13.23 eV.", "For light polarised along a, the ε₂ of the transitions between bands is already over 1 at 0.3 eV, the lowest energy that is looked at, so no onset is given. A clear window, in which it stays under 1 just above the plasmon, is looked for only where the plasmon lies under 5 eV.", "At 633 nm, by axis, ε is 0.97 + 19i along a, 2.5 + 22i along b and −0.28 + 24i along c. Depending on the polarisation, it reflects 52% along a, 54% along b and 57% along c, a contrast of 4 points by the unrounded values.", "The absorption of a small sphere of it in water has no strong, clear peak between 0.5 and 5 eV, but rises to 68 μm² per μm³ by 5 eV. The sphere's plasmon needs ε₁ near −3.5 and a small ε₂.", "From 0.3 eV, the lowest energy that is looked at, to 0.83 eV, ε₁ is negative for one polarisation and positive for another, and that is the widest of several such stretches. But to count as hyperbolic it has to be larger in size than ε₂ in both, and no such range is 0.05 eV wide. Within that stretch it comes nearest at 0.68 eV, where ε is −9.8 + 34i along a, 8.0 + 45i along b and −5.4 + 35i along c."]}, "run_times": {"this_property": ["r²SCAN single point with independent-particle optics (12 atoms, 216 k-points, 108-point k-mesh for the optics, 183 bands, k·p interpolation between the k-points): 97 s on 4 vCPUs (AMD EPYC)."]}}